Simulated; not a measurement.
{"reaction": "Hf(hmds)(OMe)3 → Hf(OMe)3 + hmds", "what": "Loss of hmds from (bis(trimethylsilyl)amido)trimethoxohafnium as a radical, in the gas", "ligands": {"hmds": "bis(trimethylsilyl)amido", "OMe": "methoxo"}, "about": "Each species is calculated as one uncharged molecule in vacuum, in its lowest form found, whatever its form in a real solid, liquid or vapour. Molecules are chosen to fill series, and some have never been made.", "series": ["Loss of hmds from M(hmds)(OMe)3 as a radical, in the gas", "Loss of X from Hf(OMe)3X as a radical, in the gas", "Loss of hmds from Hf(hmds)Z3 as a radical, in the gas"], "method": {"program": "The DFT code, in Gaussian basis sets, with all electrons and scalar relativity (X2C).", "structures": "Shapes, conformers and spins were searched with the learned potential OrbMol-v2. The lowest few of each spin were then relaxed in PBE0-D3(BJ), which also gave the harmonic vibrations. That used x2c-TZVPPall on C and H, and the energies' basis on other atoms.", "energies": "Single points on those structures, each with a search for lower electronic states, in x2c-TZVPPall (quadruple zeta from K on) with added diffuse functions, and with no counterpoise correction. Open shells are unrestricted, and so is a singlet where that lowers it. Each species has the spin that is lowest in ωB97M-V, which is the main method. ωB97M(2) is a double hybrid. Its second-order term can fail badly for a partly filled d shell, above all in the first row.", "CCSD(T)": "On restricted Hartree–Fock orbitals, in x2c-TZVPPall, plus MP2's change on going to x2c-QZVPPall with added diffuse functions. Hf to Hg instead have cc-pwCVTZ-PP and cc-pwCVQZ-PP, with core potentials. The valence is correlated, with any shells just under it, and the rest is frozen. It isn't extrapolated to a complete basis.", "thermal_terms": "An ideal gas at 1 bar, of rigid rotors with PBE0-D3(BJ)'s unscaled harmonic vibrations. The entropy of modes under about 100 cm⁻¹ is damped by Grimme's formula. Only one conformer counts, so entropies and free energies of floppy molecules are rough. All the methods share these terms, and the spin–orbit shift.", "charges_and_bond_orders": "Intrinsic charges and spin populations come from the DFT code's own form of intrinsic atomic orbitals, and bond orders are Wiberg–Mayer indices in similar orbitals.", "spin_orbit_coupling": "Its shift is that of self-consistent two-component PBE0, in a triple-zeta basis with spin–orbit core potentials on heavy atoms. A light degenerate radical has its first-order lowering instead, and a free F, Cl or Br atom has its hydride's shift plus that lowering (an atom's from the DFT code's built-in PBE atom)."}, "check_against_measurements": "This reaction counts as unchecked, as the check had too few cases like it. On 30 measured transition metals' bond enthalpies (nearly all to F, Cl or methyl, and none of them to Zr or Hf), ωB97M-V is off by a mean of 18 kJ/mol (4.8%), and passes the marks that were set beforehand.", "check_of_the_search": "Of 139 random reactions that were searched again, with 2.5 times the effort and other random starts, 0 of 263 species and 2 of 32 saddles came out over 4 kJ/mol lower. The largest fall in a barrier was 41 kJ/mol (13%). The reaction enthalpies moved by a mean of 0.1 kJ/mol (0.04%). That leaves out 1 whose repeat hadn't ended.", "products_less_reactants": {"enthalpy_at_298_K_kJ_per_mol": {"ωB97M-V": 472.6, "PBE0-D3(BJ)": 452.1, "r²SCAN-D4": 440.4, "ωB97M(2)": 475.4, "CCSD(T)": 477.9}, "agreement": "The 5 values agree on its sign. They span 37 kJ/mol, or 8% of ωB97M-V's.", "its_parts_kJ_per_mol": {"ωB97M-V electronic energy": 480.1, "spin–orbit shift": 0.2, "PBE0-D3(BJ) zero-point energy": -8.9, "heating to 298 K": 1.2}, "PBE0-D3(BJ)_entropy_at_298_K_J_per_mol_K": 219, "ωB97M-V_Gibbs_energy_at_1_bar_kJ_per_mol": {"298 K": 407, "500 K": 361, "700 K": 315}, "D3(BJ)_dispersion's_part_of_PBE0's_value_kJ_per_mol": 37.0}, "the_broken_bond_in_PBE0-D3(BJ)": {"ligand": "hmds", "distances_Å": {"Hf–N": 2.065}, "bond_order": 0.85, "relaxed_force_constant_N_per_m": 258, "ligand's_intrinsic_charge_e": -0.42, "ligand's_Bader_charge_e": -0.64, "electronic_energy_to_part_the_unrelaxed_fragments_kJ_per_mol": 495, "their_relaxation_afterwards_kJ_per_mol": {"the rest": -24, "the ligand": -13}}, "ceilings_on_the_rate": {"method": "A rough ceiling, as no path was searched: the equilibrium constant, times the rate at which the two products would rejoin if every collision of hard spheres 5 Å across did so, and at most kT/h. A barrier to rejoining, a change of spin or the need to line up makes the real rate lower, perhaps by powers of ten. It's the forward rate alone, in the high-pressure limit, so a small molecule at a reactor's pressure can be far slower, and a surface far faster. The rates aren't checked against measurements, and an error of 10 kJ/mol changes one 8-fold at 300 °C. The methods share their entropies, whose error can be tenfold too, and isn't in the spread.", "200 °C": {"log10_of_the_rate_per_s": {"ωB97M-V": -30.9, "PBE0-D3(BJ)": -28.6, "r²SCAN-D4": -27.4, "ωB97M(2)": -31.2, "CCSD(T)": -31.5}, "spread_across_methods_in_powers_of_ten": 4.1, "in_ωB97M-V": {"set_by": "the products' parting", "ΔH_kJ_per_mol": 471, "log10_of_the_prefactor_of_exp(−ΔH/RT)_per_s": 21.0}}, "300 °C": {"log10_of_the_rate_per_s": {"ωB97M-V": -21.8, "PBE0-D3(BJ)": -19.9, "r²SCAN-D4": -18.9, "ωB97M(2)": -22.0, "CCSD(T)": -22.3}, "spread_across_methods_in_powers_of_ten": 3.4, "in_ωB97M-V": {"set_by": "the products' parting", "ΔH_kJ_per_mol": 469, "log10_of_the_prefactor_of_exp(−ΔH/RT)_per_s": 21.0}}, "400 °C": {"log10_of_the_rate_per_s": {"ωB97M-V": -15.4, "PBE0-D3(BJ)": -13.8, "r²SCAN-D4": -12.9, "ωB97M(2)": -15.6, "CCSD(T)": -15.8}, "spread_across_methods_in_powers_of_ten": 2.9, "in_ωB97M-V": {"set_by": "the products' parting", "ΔH_kJ_per_mol": 468, "log10_of_the_prefactor_of_exp(−ΔH/RT)_per_s": 20.9}}}, "species": [{"species": "Hf(hmds)(OMe)3", "name": "(bis(trimethylsilyl)amido)trimethoxohafnium", "formula": "C9H27HfNO3Si2", "spin": "singlet", "starts_relaxed": {"by the learned potential": 48, "by DFT, until clearly higher": 2}, "in_PBE0-D3(BJ)": {"bonds_to_the_centre": [{"ligand": "hmds", "count": 1, "distances_Å": {"Hf–N": 2.065}, "bond_order": 0.85, "relaxed_force_constant_N_per_m": 258, "ligand's_intrinsic_charge_e": -0.42}, {"ligand": "OMe", "count": 3, "distances_Å": {"Hf–O": 1.916}, "bond_order": 0.97, "relaxed_force_constant_N_per_m": 396, "ligand's_intrinsic_charge_e": -0.38}], "angles_degrees": {"N–Hf–O": [106, 109, 111], "O–Hf–O": [109, 110, 112]}, "centre's_charge_e": {"intrinsic": 1.53, "Bader": 2.64}, "dipole_moment_D": 1.1, "highest_filled_level_eV": -6.72, "orbital_gap_eV": 6.39, "zero_point_energy_kJ_per_mol": 925.9, "entropy_at_298_K_J_per_mol_K": 792, "strongest_harmonic_infrared_bands_[cm⁻¹,km/mol]": [[889, 501], [967, 487], [1226, 1255], [1270, 316], [3002, 342]], "atoms_Å": "Hf 0.000 0.000 0.000; C 3.245 -2.075 0.198; Si 3.297 -0.216 -0.046; C 3.443 0.639 1.616; C 4.869 0.176 -0.993; N 1.851 0.311 -0.860; Si 1.807 0.866 -2.502; C 2.933 2.329 -2.825; C 0.065 1.462 -2.904; C 2.214 -0.525 -3.693; H 2.366 -2.378 0.770; H 4.132 -2.430 0.729; H 3.206 -2.584 -0.769; H 4.339 0.308 2.146; H 3.515 1.721 1.479; H 2.580 0.438 2.252; H 4.866 -0.212 -2.013; H 5.708 -0.289 -0.468; H 5.062 1.249 -1.036; H 2.681 2.780 -3.789; H 3.986 2.052 -2.853; H 2.802 3.093 -2.054; H 0.038 1.727 -3.964; H -0.199 2.356 -2.335; H -0.716 0.713 -2.748; H 3.210 -0.933 -3.515; H 2.174 -0.183 -4.730; H 1.496 -1.341 -3.577; C -1.625 2.850 0.295; O -0.923 1.658 0.263; H -2.495 2.773 0.956; H -1.983 3.121 -0.704; H -0.991 3.664 0.662; C 0.433 -1.439 2.925; O 0.337 -0.825 1.687; H -0.168 -2.354 2.955; H 0.085 -0.772 3.720; H 1.473 -1.709 3.137; C -1.616 -2.045 -2.013; O -1.002 -1.207 -1.098; H -1.546 -1.634 -3.027; H -1.143 -3.033 -2.015; H -2.676 -2.175 -1.773"}}, {"species": "Hf(OMe)3", "name": "trimethoxohafnium", "formula": "C3H9HfO3", "spin": "doublet", "⟨S²⟩_in_ωB97M-V": 0.751, "starts_relaxed": {"by the learned potential": 32, "by DFT, until clearly higher": 1}, "in_PBE0-D3(BJ)": {"bonds_to_the_centre": [{"ligand": "OMe", "count": 3, "distances_Å": {"Hf–O": 1.909}, "bond_order": 1.01, "relaxed_force_constant_N_per_m": 411, "ligand's_intrinsic_charge_e": -0.38}], "angles_degrees": {"O–Hf–O": [120]}, "centre's_charge_e": {"intrinsic": 1.15, "Bader": 2.07}, "centre's_intrinsic_spin_population": 1.04, "dipole_moment_D": 0.01, "highest_filled_level_eV": -4.47, "orbital_gap_eV": 3.16, "zero_point_energy_kJ_per_mol": 324.6, "entropy_at_298_K_J_per_mol_K": 483, "strongest_harmonic_infrared_bands_[cm⁻¹,km/mol]": [[174, 31], [493, 152], [1222, 1393], [3010, 346], [3079, 203]], "atoms_Å": "Hf 0.000 0.000 0.000; C -3.050 -1.047 0.682; O -1.767 -0.606 0.394; H -3.733 -0.807 -0.138; H -3.430 -0.573 1.593; H -3.061 -2.131 0.830; C 1.439 -0.848 -2.841; O 0.834 -0.495 -1.644; H 0.697 -1.205 -3.563; H 2.171 -1.646 -2.682; H 1.959 0.009 -3.280; C 1.607 1.897 2.164; O 0.934 1.097 1.252; H 0.916 2.586 2.661; H 2.382 2.488 1.666; H 2.087 1.282 2.932"}}, {"species": "hmds", "name": "bis(trimethylsilyl)aminyl radical", "formula": "C6H18NSi2", "smiles": "C[Si](C)(C)[N][Si](C)(C)C", "spin": "doublet", "⟨S²⟩_in_ωB97M-V": 0.754}], "run_times": ["search over shapes, conformers and spins, with the learned potential OrbMol-v2, 3 runs (16 to 43 atoms): 36 to 861 s each on 4 vCPUs (AMD EPYC, Intel Xeon).", "PBE0-D3(BJ) relaxations and vibrations, in the DFT code (43 atoms): 3,737 s on 16 vCPUs (AMD EPYC).", "single points in four functionals, with PBE0's charges and bond orders, in the DFT code (43 atoms): 405 s on 16 vCPUs (AMD EPYC).", "PBE0-D3(BJ) relaxations and vibrations, in the DFT code, 2 runs (16 to 27 atoms): 251 to 288 s each on 8 vCPUs (AMD EPYC).", "single points in four functionals, with PBE0's charges and bond orders, in the DFT code, 2 runs (16 to 27 atoms): 140 to 218 s each on 8 vCPUs (AMD EPYC).", "PBE0 single points without and with spin–orbit coupling, in the DFT code (43 atoms): 46 s on 16 vCPUs (AMD EPYC).", "CCSD(T) in a triple-zeta basis, and MP2 in a quadruple-zeta one, in the DFT code, 2 runs (27 to 43 atoms): 80 to 214 s each on one H200.", "PBE0 single points without and with spin–orbit coupling, in the DFT code, 2 runs (16 to 27 atoms): 48 to 136 s each on 8 vCPUs (AMD EPYC).", "CCSD(T) in a triple-zeta basis, and MP2 in a quadruple-zeta one, in the DFT code, in which at least one calculation stopped for want of memory (16 atoms): 110 s on 16 vCPUs (AMD EPYC).", "CCSD(T) in a triple-zeta basis, and MP2 in a quadruple-zeta one, in the DFT code (16 atoms): 1,003 s on 32 vCPUs (AMD EPYC).", "PBE0-D3(BJ) single points of the two unrelaxed fragments, in the DFT code (16 atoms): 20 s on 16 vCPUs (AMD EPYC)."]}